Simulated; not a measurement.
{"formula": "La3ReO8", "space_group": "Cmcm", "property": "large polarons", "method": {"name": "r²SCAN, by Fröhlich's model and Feynman's solution of it, from the band masses, the Born charges and the vibrations at Γ", "program": "dft", "known_error": "In our tests on six simple semiconductors and halides, the electrons' coupling lay within 20% of the value that follows from measurements in five (listed by Devreese, arXiv:cond-mat/0004497) and was half of it in CuCl (whose measured phonon we took from memory), and holes, edges of d or f bands and compounds of Pb, Bi or Po weren't tested."}, "notes": ["Spin–orbit coupling is left out. Where an edge is made of the levels of Re, other than s levels, it can change that carrier's mass severalfold, and the other values change with the mass.", "Masses are in electron masses, at the polar phonons' energy from each band edge, and α is the Fröhlich coupling. The model leaves out short-range forces, which can trap a carrier whatever its α.", "Here k is in the reciprocal vectors of the cell that is given.", "The remaining notes are on the crystal's structure and ground state.", "The gap in r²SCAN is typically 20 to 30% too narrow, by our tests."], "caution": "Some of these results are doubtful; see the notes after them.", "structure": {"cell": {"a": 8.69, "b": 12.465, "c": 6.23}, "sites": [["La", "4c", 0, 0.1027, 0.25], ["La", "8g", 0.2238, 0.3847, 0.25], ["Re", "4c", 0, 0.6803, 0.25], ["O", "4c", 0, 0.5345, 0.25], ["O", "4c", 0, 0.8365, 0.25], ["O", "8e", 0.1641, 0, 0], ["O", "8f", 0, 0.3042, 0.0472], ["O", "8g", 0.217, 0.6877, 0.25]], "relaxed_in": "r²SCAN", "starting_structure": "a calculated one from the Materials Project"}, "values": {"electron_frohlich_coupling": null, "electron_polaron_binding_meV": null, "electron_polaron_mass_m_e": null, "hole_frohlich_coupling": null, "hole_polaron_binding_meV": null, "hole_polaron_mass_m_e": null, "mean_longitudinal_polar_phonon_meV": null}, "ground_state": {"method": "r²SCAN", "program": "dft", "energy_above_hull_meV_per_atom": 17, "magnetic_order": "none"}, "notes_on_the_results": {"notes": ["A vibration at Γ is imaginary, at 87i cm⁻¹, so the crystal would distort. That vibration's kinetic energy is 68% O and 30% La.", "ε∞ is 5.22. What follows is for the undistorted crystal, and leaves out any vibration that stays imaginary with the long wave's own field. By the others, 1/ε∞ − 1/ε₀, as a mean over directions, is 0.172. The longitudinal polar modes that screen most lie between 12 and 93 meV. One mean stands for them only roughly. Of all this, only ε∞ counts as a value.", "Electrons, at the zone-boundary point k = (0, 1, 0): the conductivity mass is 2.5, and α uses ⟨√m⟩² = 3.6. Summed over the polar modes, α is 5.68, and with a mean phonon of 52 meV the length √(ħ/2mω) is 4.5 Å. The polaron is bound by 326 meV, and its mass is 81. With the band's anisotropy, the coupling is taken to add to the polaron's mass as α = 8.05 would in a round band. By direction and band, the masses run from about 1.4 to 31 or more, so one mass stands for them only roughly. The polaron's binding and mass are unsure, since so strongly coupled a carrier may well trap itself and hop, which a large polaron's model doesn't describe. None of these numbers for the electrons counts as a value, since the crystal would distort, and since in r²SCAN another valley at a point near k = (0, 0, 0.08), or a flat stretch of the band, lies within 0.05 eV of their edge, and the model leaves that out.", "Holes, at a point near k = (0.32, 0.16, 0): the conductivity mass is 4.2, and α uses ⟨√m⟩² = 5.1. Summed over the polar modes, α is 6.68, and with a mean phonon of 52 meV the length √(ħ/2mω) is 3.8 Å. The polaron is bound by 398 meV, and its mass is 110. With the band's anisotropy, the coupling is taken to add to the polaron's mass as α = 7.77 would in a round band. By direction and band, the masses run from about 3.0 to 20 or more, so one mass stands for them only roughly. The polaron's binding and mass are unsure, since so strongly coupled a carrier may well trap itself and hop, which a large polaron's model doesn't describe. None of these numbers for the holes counts as a value, since the crystal would distort.", "The remaining notes are on the crystal's structure and ground state.", "The crystal's relaxation began in space group P2_1/m with 24 atoms in the primitive cell, and ended within 0.03 Å of the higher symmetry of space group Cmcm.", "The crystal lies 17 meV per atom above another structure of this formula, one built by analogy with a form of Pr₃ReO₈, in space group P2_1/c."]}, "run_times": {"this_property": ["r²SCAN DFPT Γ-point phonons, permittivity and Born charges with their ground state (24 atoms, 48 k-points, further k-points of its own for the field's response): 2.0 min on 16 vCPUs (Intel Xeon).", "r²SCAN single point with band energies, 2 runs (24 atoms, 30 k-points): 27 s (bands at 105 k-points) and 28 s (bands at 197 k-points) on 16 vCPUs (AMD EPYC).", "r²SCAN single point with band energies, 3 runs (24 atoms, 30 k-points): from 15 s to 20 s (both of those: bands at 10 k-points) on 4 vCPUs, summing to 52 s.", "Together these used 50 vCPU-minutes."]}}